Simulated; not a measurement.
{"formula": "ZnInGa", "space_group": "C2/m", "property": "plasma frequency and Fermi velocity", "method": {"name": "r²SCAN", "program": "The DFT code and BoltzTraP2 26.3.1", "known_error": "In our tests on 28 metals, its plasma frequencies missed the measured ones by 13% in the median and were mostly too high, most of all in the magnets Fe and FeSn, at 1.7 and 2.6 times the measured."}, "notes": ["BoltzTraP2 interpolated the bands from 3714 irreducible k-points. The sums over the Fermi surface are at 300 K, without spin–orbit coupling. The plasma frequency is Drude's, unscreened. All electrons are taken to have one mean free path λ, which isn't calculated. Correlations that make electrons heavier are left out."], "structure": {"cell": {"a": 9.364, "b": 4.148, "c": 7.49, "beta": 124.96}, "sites": [["Zn", "4i", 0.1502, 0, 0.1886], ["In", "4i", 0.4241, 0, 0.1541], ["Ga", "4i", 0.1645, 0, 0.5539]], "relaxed_in": "r²SCAN", "starting_structure": "a calculated one from the Alexandria database"}, "values": {"plasma_frequency_eV": 7.62, "rms_fermi_velocity_1e5_m_per_s": 11.7, "resistivity_times_mean_free_path_1e-16_ohm_m2": 10.6, "lowest_plasma_frequency_eV": 6.5, "highest_plasma_frequency_eV": 8.37, "resistivity_times_mean_free_path_along_best_axis_1e-16_ohm_m2": 9.04, "resistivity_times_mean_free_path_along_worst_axis_1e-16_ohm_m2": 13.8}, "ground_state": {"method": "r²SCAN", "program": "dft", "energy_above_hull_meV_per_atom": 62, "magnetic_order": "none"}, "notes_on_the_results": {"notes": ["The plasma frequency is 8.37 eV at 7° from a, 7.88 along b and 6.50 at 7° from the normal to the ab plane, with a root mean square of 7.62. On their own k-mesh, these sums have 0.33 states per eV and atom at the Fermi level.", "The resistivity times λ is 9.04 × 10⁻¹⁶ Ω m² at 9° from a, 9.97 along b and 13.8 at 9° from the normal to the ab plane, with a harmonic mean of 10.6."]}, "run_times": {"this_property": ["r²SCAN single point with band energies, 8 runs (6 atoms, 400 k-points): from 9 s (bands at 202 k-points) to 20 s (bands at 320 k-points) on 16 vCPUs, summing to 1.9 min.", "BoltzTraP2, band interpolation and Boltzmann transport, 3 runs (6 atoms, 5 bands): from 13 s (202 irreducible k-points) to 22 s (1,277 irreducible k-points) on 4 vCPUs (AMD EPYC), summing to 48 s.", "BoltzTraP2, band interpolation and Boltzmann transport (6 atoms, 5 bands, 3,714 irreducible k-points): 41 s on 32 vCPUs (AMD EPYC).", "Together these used 56 vCPU-minutes."]}}